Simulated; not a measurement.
{"formula": "MgCuSn2As4", "space_group": "I-4", "property": "electric field gradients and quadrupole couplings", "method": {"name": "r²SCAN+rVV10", "program": "dft", "known_error": "In our tests on 74 crystals, 83 quadrupole couplings of various elements lay typically 10% from the measured ones, and within 25% four times in five, though small ones can be far off."}, "notes": ["The gradients are for atoms at rest. Vzz is the tensor's principal value of largest size. A coupling is the size of eQVzz/h, for the isotope's tabulated quadrupole moment Q (Stone, IAEA, INDC(NDS)-0833, 2021). A site's number counts its element's sites in the structure's order.", "Spin–orbit coupling is left out, which can move the gradients at and beside Sn. In our tests it moved some heavy elements' by next to nothing, and Bi's in Bi₂Se₃ by over half."], "caution": "Some of these results are doubtful; see the notes after them.", "structure": {"cell": {"a": 5.882, "c": 11.766}, "sites": [["Mg", "2a", 0, 0, 0], ["Cu", "2c", 0, 0.5, 0.25], ["Sn", "2b", 0, 0, 0.5], ["Sn", "2d", 0, 0.5, 0.75], ["As", "8g", 0.2289, 0.2675, 0.1327]], "relaxed_in": "r²SCAN+rVV10", "starting_structure": "a calculated one from the Open Quantum Materials Database"}, "values": {"sites": {"Mg": {"Vzz_1e21_V_per_m2": -0.13, "asymmetry": 0.0, "isotope": "25Mg", "quadrupole_coupling_size_MHz": 0.635, "highest_NQR_line_MHz": 0.19}, "Cu": {"Vzz_1e21_V_per_m2": 0.68, "asymmetry": 0.0, "Vzz_axis": "along c", "isotope": "63Cu", "quadrupole_coupling_size_MHz": 3.59, "highest_NQR_line_MHz": 1.8}, "Sn1": {"Vzz_1e21_V_per_m2": -1.15, "asymmetry": 0.0}, "Sn2": {"Vzz_1e21_V_per_m2": 1.12, "asymmetry": 0.0}, "As": {"Vzz_1e21_V_per_m2": -18.2, "asymmetry": 0.57, "isotope": "75As", "quadrupole_coupling_size_MHz": 137, "highest_NQR_line_MHz": 72.1}}}, "ground_state": {"method": "r²SCAN+rVV10", "program": "dft", "energy_above_hull_meV_per_atom": 63, "magnetic_order": "none"}, "notes_on_the_results": {"notes": ["By Löwdin's projections, Cu's d orbitals hold 9.68 electrons, and dxy + dx²−y² − (dxz + dyz)/2 − dz² is +0.01, with z along the axis of Vzz. These counts move charge from anions to cations, so they compare only between sites with like neighbours, and to about 0.03 electron. A positive imbalance makes Vzz more positive, but uneven p orbitals, which aren't counted, often outweigh it.", "At Mg, Sn1, Sn2 and As, a coarser mesh of k-points may change the gradient by up to a quarter, or by 0.04 × 10²¹ V/m² where it is small."]}, "run_times": {"this_property": ["r²SCAN+rVV10 single point with electric field gradients, 2 runs (8 atoms): 21 s (972 k-points) and 31 s (2,000 k-points) on 16 vCPUs (AMD EPYC).", "r²SCAN+rVV10 single point (8 atoms, 432 k-points): 50 s on 4 vCPUs (AMD EPYC).", "Together these used 17 vCPU-minutes."]}}